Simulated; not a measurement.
{"material": "amorphous Al₂O₃", "defect": "Be in place of Al", "method": "These results are calculated by density functional theory, in the hybrid HSE06 unless a key names another functional. The film is modelled by 6 periodic cells, with no surface, which were chosen from 8 for a low energy and a wide gap. First the learned potential PET-MAD-S 1.6 quenched them from the melt at about 60 K/ps, with springs to keep hot anions from pairing. r²SCAN then aged each by keeping whichever of over 100 local disturbances lowered it, and r²SCAN+rVV10 relaxed it to zero stress. Plain r²SCAN then relaxed its atoms once more. Each site is a random Al atom of a cell. The film only relaxes about the defect, and isn't melted or annealed with it, so an impurity that was there during growth may be bonded otherwise. Our plane-wave PAW DFT code relaxed each charge at fixed volume and spin, first in r²SCAN (500 eV) from distorted starts and from the neighbouring charges' structures, and then in HSE06 (450 eV) from the best of those, at the k-point (¼, ¼, ¼), with Γ too for the band edges. Spin–orbit coupling and zero-point motion are left out. Charged cells have Kumagai and Oba's correction, and vertical levels that of Gake et al., both in our own code, with the film's dielectric constants from perturbation theory in r²SCAN, at Γ in one to three of its cells.", "known_error": "In our tests, mostly on vacancies, H and main-group guests in oxides and nitrides, a site's thermodynamic level in HSE06 moved by 0.05 eV in VASP at the same structures (root mean square), by 0.2 in a cell four times as large, and by 0.2 with 60% more starts, which moved a mean of six sites by 0.1. Most hardly moved, and a few by 1 eV or more. Those starts moved HSE06's vertical levels by 0.4 eV, and formation energies in both HSE06 and r²SCAN by 0.2, apart from two sites in Si₃N₄. Where we compared them, HSE06's gaps of such cells lay from about 1.5 eV under measured ones (SiO₂ and AlN) to about 1 over (Nb₂O₅), so whether a level near an edge is in a real film's gap isn't settled.", "check_against_measurements": "In HSE06, eleven vertical levels in amorphous oxides were 0.9 eV from measured absorption, photoemission and detrapping energies (root mean square), which misses our bar of 0.6, though an absorption also has the attraction that these leave out. The error in a change was 1.2 eV, against 2.1 for predicting none. HSE06's thermodynamic levels in two silicate glasses failed against redox potentials in melts: under 80% of pairs were in order, and changes were worse than predicting none. A melt compensates each charge and these cells don't, and the errors follow the defect's charge, by about 1 eV for each unit.", "definitions": "A level is the Fermi level at which two relaxed charges are equal in energy, whatever barrier lies between them. A vertical level keeps the atoms of its first charge, and has no attraction between electron and hole. Each method's edges are its own highest filled and lowest empty levels of the same cell with nothing added. They can be tail states, and they and the film's own traps can lie on the miscoordinated atoms that a fast quench leaves. U is the level at which a charge gains an electron less that at which it loses one. It is given only at sites where every carrier is on or beside the defect, and the spin on the Be changes in both steps with no bond between anions made or broken, so its mean needn't be the difference of the mean levels. A carrier counts as spread if under about half of it lies in a sphere of 15 atoms' volume. So small a cell can't hold a shallow, hydrogen-like state. A state with no unpaired electron is spin-restricted. Each method has its own state of each charge, which is the lowest that it found, except that one with a spread carrier has to be 0.7 eV lower to count, and one with a carrier trapped elsewhere 0.5 eV. Charges that weren't tried can be lower, as the film itself can trap further carriers. A bond is any contact within 0.45 Å of the covalent radii's sum that no third atom bridges at over 80°. Formation energies have the Fermi level at the method's own valence edge, and exchange atoms with hcp Be and fcc Al. They leave out what the glass itself gained, where undoing the defect shows a gain. If the Be held all the change, its formal valence would be the charge plus 3. An atom's spin or share is that in its Voronoi cell.", "charges_tried": ["0", "−1"], "site": "3 of 6", "place_angstrom": [3.17, 7.87, 3.93], "bonds_of_the_Al_that_was_there_in_r2scan": "O at 1.75, O at 1.76, O at 1.78, O at 1.78 Å", "the_host_cells_atoms_by_number_of_bonds_in_r2scan": {"Al": {"4": 24, "5": 19, "6": 1}, "O": {"2": 4, "3": 59, "4": 3}}, "structure_before_relaxing_made_from_the_r2scan_host": {"lattice_angstrom": [[10.36, -0.039, 0.271], [-0.034, 10.699, -0.003], [0.277, 0.0, 10.578]], "positions_angstrom": {"Al1": [6.64, 3.49, 2.89], "Al2": [4.87, 0.6, 7.61], "Al3": [2.27, 4.06, 1.76], "Al4": [3.29, 3.56, 9.6], "Al5": [0.26, 8.84, 6.88], "Al6": [3.86, 2.22, 3.16], "Al7": [5.97, -0.2, 2.23], "Al8": [10.06, 8.43, 10.14], "Al9": [8.07, 2.17, 9.55], "Al10": [4.71, -0.04, 4.65], "Al11": [8.14, 10.13, 8.16], "Al12": [0.46, 6.26, 5.13], "Al13": [3.46, 5.35, 4.43], "Al14": [5.37, 5.02, 0.51], "Al15": [1.55, 4.8, 7.58], "Al16": [7.13, 4.72, 5.48], "Al17": [10.1, 0.79, 10.67], "Al18": [1.89, 7.46, 0.78], "Al19": [8.29, 7.27, 4.02], "Al20": [7.85, 9.95, 4.78], "Al21": [5.95, 6.98, 3.01], "Al22": [2.87, 0.37, 9.79], "Al23": [0.23, 5.87, 2.11], "Al24": [1.54, 1.74, 7.71], "Al25": [4.91, 2.13, 0.48], "Al26": [2.73, 7.64, 8.69], "Al27": [7.89, 6.03, 0.9], "Al28": [6.01, 8.45, 6.64], "Al29": [8.56, 1.35, 2.71], "Al30": [9.77, 3.57, 4.16], "Al31": [2.48, 9.98, 6.29], "Al32": [5.62, 10.11, 9.77], "Al33": [0.95, 1.42, 2.79], "Al34": [4.57, 7.96, 0.97], "Al35": [2.71, 10.08, 2.18], "Al36": [9.54, 3.67, 7.27], "Al37": [4.51, 5.61, 7.4], "Al38": [10.14, 9.27, 2.44], "Al39": [4.81, 3.06, 5.75], "Al40": [7.15, 7.49, 9.43], "Al41": [9.93, 0.85, 5.75], "Al42": [10.46, 4.06, 10.46], "Al43": [6.22, 3.58, 8.28], "O44": [9.73, 6.1, 3.99], "O45": [8.01, 3.18, 8.09], "O46": [0.76, 10.31, 5.93], "O47": [9.71, 9.16, 8.56], "O48": [5.12, 10.07, 6.33], "O49": [7.03, 6.0, 4.34], "O50": [5.39, 2.39, 2.24], "O51": [5.5, 8.72, 2.36], "O52": [8.98, 8.91, 3.73], "O53": [2.1, 6.56, 4.51], "O54": [1.24, 0.91, 9.28], "O55": [1.8, 3.81, 10.6], "O56": [6.08, 3.57, 4.6], "O57": [1.96, 5.85, 1.54], "O58": [8.75, 4.0, 5.64], "O59": [3.99, 3.88, 0.65], "O60": [2.33, 10.07, 0.54], "O61": [8.89, 0.64, 4.27], "O62": [9.52, 5.29, 1.0], "O63": [4.83, 7.33, 7.3], "O64": [8.72, 0.54, 9.47], "O65": [9.81, 9.76, 0.74], "O66": [3.24, 9.4, 4.8], "O67": [7.5, 0.5, 1.72], "O68": [6.82, 5.84, 10.0], "O69": [4.52, 6.76, 4.11], "O70": [0.61, 4.18, 2.72], "O71": [6.48, 0.24, 8.48], "O72": [6.27, 4.9, 6.99], "O73": [6.35, -0.06, 4.04], "O74": [3.4, 4.04, 3.31], "O75": [10.36, 2.04, 7.15], "O76": [5.26, 6.37, 12.15], "O77": [8.5, 10.51, 6.46], "O78": [2.94, 0.8, 7.09], "O79": [3.82, 1.87, 9.85], "O80": [7.62, 7.09, 2.31], "O81": [2.41, 2.12, 2.14], "O82": [4.13, 1.72, 4.85], "O83": [1.13, 10.33, 2.92], "O84": [2.72, 6.01, 7.96], "O85": [10.08, 7.45, 6.29], "O86": [6.79, 4.61, 1.56], "O87": [3.88, 4.59, 5.97], "O88": [6.04, 8.53, 10.32], "O89": [5.19, 0.34, 0.63], "O90": [4.09, 0.24, 2.92], "O91": [7.08, 8.35, 5.21], "O92": [0.41, 2.14, 4.32], "O93": [2.04, 8.68, 7.39], "O94": [2.98, 8.29, 2.2], "O95": [10.09, 1.34, 1.84], "O96": [8.33, 3.04, 3.17], "O97": [6.45, 2.78, 9.97], "O98": [4.09, 10.17, 8.88], "O99": [7.21, 8.49, 7.98], "O100": [10.36, 4.52, 8.72], "O101": [8.67, 7.4, 10.3], "O102": [3.35, 7.56, -0.3], "O103": [0.7, 4.76, 6.04], "O104": [5.34, 2.32, 7.24], "O105": [2.33, 3.29, 8.04], "O106": [1.25, 7.65, 9.76], "O107": [4.68, 4.48, 8.83], "O108": [9.48, 2.62, 10.47], "O109": [10.73, 7.66, 2.03], "Be110": [3.17, 7.87, 3.93]}}, "gap_in_hse06_ev": 5.53, "gap_in_r2scan_ev": 4.41, "levels": [{"charges": "0/−1", "above_valence_edge_in_hse06_ev": 1.14, "below_conduction_edge_in_hse06_ev": 4.39, "above_valence_edge_in_r2scan_ev": 0.38, "notes_on_hse06": ["Here a carrier lies mainly on the film's atoms beyond the defect's first neighbours at charge 0, in a trap that the film has anyway or that the defect made."]}], "states_in_hse06": [{"charge": "0", "unpaired_electrons": 1, "carriers": "some trapped elsewhere in the film", "lowest_of_the_charges_tried_at_fermi_levels": "below 1.14 eV", "formation_energy_in_r2scan_ev": 2.68, "bonds_of_the_added_Be": "O at 1.63, O at 1.67, O at 1.70, O at 1.72 Å", "atoms_with_most_spin": [{"atom": "O80", "spin": 0.83, "from_the_added_atom_angstrom": 4.8, "bonds": "Al at 1.84, Al at 1.87 Å"}], "other_minima": [{"uncorrected_energy_over_this_in_hse06_ev": 0.32, "unpaired_electrons": 1}, {"uncorrected_energy_over_this_in_hse06_ev": 0.61, "unpaired_electrons": 1}], "unpaired_electrons_tried_in_either_method": [1], "starts": {"HSE06": 3, "r²SCAN": 9}, "largest_force_ev_per_angstrom": 0.042, "relaxed_positions_of_atoms_that_moved_over_0.15_angstrom": {"Al19": [8.54, 7.4, 4.62], "Al21": [5.97, 7.11, 3.12], "Al22": [2.86, 0.35, 9.94], "Al27": [7.89, 5.91, 0.79], "Al35": [2.71, 9.94, 2.39], "O49": [7.19, 6.16, 4.38], "O60": [2.37, 10.05, 0.71], "O69": [4.56, 6.9, 4.19], "O85": [9.89, 7.51, 6.05], "O91": [7.12, 8.42, 5.39], "O93": [1.96, 8.56, 7.3]}}, {"charge": "−1", "unpaired_electrons": 0, "lowest_of_the_charges_tried_at_fermi_levels": "above 1.14 eV", "formation_energy_in_r2scan_ev": 3.06, "correction_included_in_hse06_ev": 0.32, "bonds_of_the_added_Be": "O at 1.61, O at 1.68, O at 1.70, O at 1.73 Å", "unpaired_electrons_tried_in_either_method": [0], "starts": {"HSE06": 1, "r²SCAN": 7}, "largest_force_ev_per_angstrom": 0.015, "relaxed_positions_of_atoms_that_moved_over_0.15_angstrom": {"Al35": [2.74, 9.93, 2.4], "O60": [2.43, 10.06, 0.7], "O66": [3.21, 9.38, 4.64]}}]}